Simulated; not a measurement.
{"formula": "Ba2NpSe4", "space_group": "Pbam", "property": "effective masses", "method": {"name": "r²SCAN+rVV10 without spin–orbit coupling or phonons, as the bare bands' conductivity masses, averaged over each edge's carriers at 300 K", "program": "The DFT code and BoltzTraP2 26.3.1", "known_error": "We have no test on magnets or on bands as narrow as its electrons', whose masses depend strongly on the functional, and whose real carriers often hop as small polarons."}, "notes": ["A carrier's mass is the harmonic mean over directions.", "The distance to the next band is the least at one k-point, among the states within 0.1 eV of the edge.", "A density-of-states mass is that of one band with both spins which would hold as many carriers.", "Spin–orbit coupling splits a degenerate valence top, and can make the holes' density-of-states mass lighter.", "The moments are held in their order, which a real crystal may have lost at 300 K. Another order, even of nearly the same energy, can halve or double a heavy mass.", "In reality an actinide's 5f bands are much changed by spin–orbit coupling and by correlation, which are left out, so the figures for any edge that is made of them are only a rough guide.", "Coordinates of k are in the reciprocal axes of the conventional cell.", "The remaining notes are on the crystal's structure and ground state.", "A partly filled 5f shell has several states in r²SCAN, and a calculation can end in one that is up to 0.1 eV per atom above the lowest, with another gap and another ranking of the magnetic orders.", "The ground state's moments on neptunium are the spins alone, without the orbital moments that spin–orbit coupling brings. The real moments on neptunium, and their order, may be quite different, or they may vanish.", "r²SCAN puts the filled 5f levels of neptunium too high and the empty ones too low, so the real gap may be much wider than r²SCAN's.", "r²SCAN+rVV10 can choose the wrong magnetic order, or give one to a crystal that really has none."], "caution": "Some of these results are doubtful; see the notes after them.", "values": {"electron_mass_mₑ": 5.7, "electron_masses_by_direction_mₑ": {"along c": 3.4, "along b": 6.9, "along a": 12}, "electron_density_of_states_mass_mₑ": 4.1, "effective_density_of_conduction_states_at_300_K_per_cm3": 2.1e+20, "conduction_bottom_at": "zone-boundary point k = (0, 0, 0.5)", "distance_to_the_next_conduction_band_of_its_spin_eV": 0.0, "distance_to_the_conduction_bottom_of_the_other_spin_eV": 0.91, "hole_mass_mₑ": 2.0, "hole_masses_by_direction_mₑ": {"along c": 1.5, "along a": 1.9, "along b": 3.2}, "hole_density_of_states_mass_mₑ": 2.3, "effective_density_of_valence_states_at_300_K_per_cm3": 9e+19, "valence_top_at": "zone-boundary point k = (0.5, 0.5, 0.5)", "distance_to_the_next_valence_band_of_its_spin_eV": 0.0, "distance_to_the_valence_top_of_the_other_spin_eV": 0.27}, "structure": {"cell": {"a": 8.039, "b": 12.78, "c": 4.469}, "sites": [["Ba", "4g", 0.083, 0.3199, 0], ["Np", "2b", 0, 0, 0.5], ["Se", "4g", 0.2176, 0.0524, 0], ["Se", "4h", 0.1316, 0.8003, 0.5]], "relaxed_in": "r²SCAN+rVV10", "starting_structure": "a calculated one from the Alexandria database"}, "ground_state": {"method": "r²SCAN+rVV10", "program": "dft", "energy_above_hull_meV_per_atom": 8, "magnetic_order": "ferromagnetic", "kind_of_order_is_decided_in_this_method": false}, "notes_on_the_results": {"notes": ["Two bands of one spin meet at the valence top, to within 5 meV.", "HSE06 puts the valence top at Γ, so the holes' masses may differ from these.", "The gap of these bands, 1.07 eV, is well under HSE06's, 1.95, so their edges may be other states than the real ones, or have other shapes.", "A check of the slopes at some points suggests that the interpolation makes the electrons about 10% too heavy.", "The remaining notes are on the crystal's structure and ground state.", "The magnetic order is undecided, since the states that were compared may fill their orbitals differently."]}, "run_times": {"this_property": ["r²SCAN+rVV10 single point with band energies, 8 runs (14 atoms, 108 k-points, spin-polarised): from 86 s (bands at 32 k-points) to 8.3 min (bands at 320 k-points) on 16 vCPUs, summing to 33 min.", "BoltzTraP2, band interpolation and Boltzmann transport (14 atoms, 16 bands, 455 irreducible k-points): 17 s on 4 vCPUs (AMD EPYC).", "Together these used 8.9 vCPU-hours."]}}